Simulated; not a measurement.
{"formula": "MgGaON", "space_group": "Pca2_1", "property": "band gap under pressure", "method": {"name": "r²SCAN, from cells of slightly less and more volume with the shape and atoms relaxed, at 0 K", "program": "dft", "known_error": "In our tests of r²SCAN on nine mostly stiff crystals without moments, the gap's dE/d ln V was on average 1.0 eV from the measured one and its dE/dP 7 meV per GPa, though a soft crystal's error per GPa can be many times that."}, "notes": ["The remaining notes are on the crystal's structure and ground state.", "The gap in r²SCAN is typically 20 to 30% too narrow, by our tests."], "structure": {"cell": {"a": 5.605, "b": 6.443, "c": 5.193}, "sites": [["Mg", "4a", 0.0857, 0.1283, 0], ["Ga", "4a", 0.0879, 0.6137, 0.007], ["O", "4a", 0.0744, 0.131, 0.6138], ["N", "4a", 0.0921, 0.6186, 0.6375]], "relaxed_in": "r²SCAN", "starting_structure": "a calculated one from the Open Quantum Materials Database"}, "values": {"gap_slope_with_pressure_meV_per_GPa": 34.8, "gap_slope_with_log_volume_eV": -5.36, "least_direct_gap_slope_with_log_volume_eV": -5.48, "hydrostatic_bulk_modulus_GPa": 154}, "ground_state": {"method": "r²SCAN", "program": "dft", "energy_above_hull_meV_per_atom": 131, "band_gap_eV": 2.64, "magnetic_order": "none"}, "notes_on_the_results": {"notes": ["With 2% less and more volume (steps of 0.02 in ln V), and the shape and atoms relaxed, the pressure changes by +3.20 and −2.95 GPa, which is a bulk modulus of 154 GPa. Each 1% of volume changes a by 0.31%, b by 0.38% and c by 0.31%.", "The r²SCAN gap changes by +108 meV when squeezed and by −106 meV when stretched, so dE/d ln V is −5.36 eV and dE/dP is 34.8 meV per GPa.", "The least direct gap changes by +111 meV when squeezed and by −109 meV when stretched, so its dE/d ln V is −5.48 eV and its dE/dP is 35.6 meV per GPa."]}, "run_times": {"this_property": ["r²SCAN relaxation in a fixed cell, 6 runs (16 atoms, 200 k-points): from 13 s (1 step) to 29 s (4 steps) on 16 vCPUs (AMD EPYC), summing to 1.9 min.", "r²SCAN single point with band energies, 3 runs (16 atoms, 48 k-points, bands at 42 k-points): 16 to 18 s each on 4 vCPUs (AMD EPYC), summing to 51 s.", "Together these used 35 vCPU-minutes."]}}